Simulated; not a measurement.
{"formula": "Ni5Zn6", "space_group": "Immm", "property": "optical response and colour of a metal", "method": {"name": "r²SCAN", "program": "dft", "known_error": "In our tests on 21 metals, its reflectance near 633 nm missed the measured one by 4 percentage points in the median, but by 19 to 28 in copper, TiN and AuAl₂, and in an earlier test by 38 in VN."}, "notes": ["The spectrum is that of independent particles, without local fields or spin–orbit coupling. The free electrons' damping isn't calculated, but taken as 0.1 eV. The transitions between bands are smeared by 0.1 eV, and their lifetimes, which would smooth peaks and dips, are left out.", "A reflectance is a flat surface's at normal incidence, and the colour is that of its mirror reflection in daylight. They and ε are means over polarisations. The film is free-standing and has that mean ε, and the sunlight is AM1.5G. The sphere is far smaller than the wavelength, and a value for a range is a mean over photon energy. The dip is the lowest clear local minimum from 390 to 750 nm, and its place is only rough.", "The lowest plasmon is taken as the first energy at which ε₁ rises through zero with an ε₂ under 2, or under 5 if that zero is sharp. The strongest peak of energy loss can lie far higher. Over 8 eV ε₁ often grazes zero, so the plasmon can be many eV wide, and another zero could have counted. Its energy hasn't been tested against measurement."], "structure": {"cell": {"a": 4.024, "b": 5.58, "c": 12.017}, "sites": [["Ni", "2a", 0, 0, 0], ["Ni", "4i", 0, 0, 0.3235], ["Ni", "4j", 0.5, 0, 0.1614], ["Zn", "4h", 0, 0.2302, 0.5], ["Zn", "8l", 0, 0.2619, 0.1602]], "relaxed_in": "r²SCAN", "starting_structure": "a calculated one from the Alexandria database"}, "values": {"unscreened_plasma_energy_of_free_electrons_eV": 4.94, "least_unscreened_plasma_energy_over_polarisations_eV": 4.41, "polarisation_of_plasmon_and_onset": "along a", "lowest_plasmon_eV": 13.93, "interband_onset_eV": null, "reflectance_percent": {"450 nm": 40, "550 nm": 56, "633 nm": 63, "650 nm": 64}, "permittivity_at_633_nm": {"ε1": -8.5, "ε2": 13}, "dip_in_reflectance": {"wavelength_nm": 400, "reflectance_percent": 34}, "interband_ε2": {"0.5 eV": 72, "0.75 eV": 41, "1 eV": 33, "1.25 eV": 32, "1.5 eV": 20, "2 eV": 12, "3 eV": 7.5, "5 eV": 6.6}, "plasmonic_quality_−ε1/ε2_at_633_nm": 0.67, "colour_CIELAB": {"L*": 80, "a*": 0, "b*": 16, "C*": 16}, "sunlight_absorbed_by_an_opaque_piece_percent": 36, "daylight_through_a_10_nm_film_percent": 37, "width_of_hyperbolic_range_eV": 0.0, "absorption_of_a_small_sphere_in_water_um2_per_um3": {"400 to 700 nm": 25, "700 to 1350 nm": 4.7}, "mean_interband_ε2_from_800_to_2500_nm": 37}, "ground_state": {"method": "r²SCAN", "program": "dft", "energy_above_hull_meV_per_atom": 36, "magnetic_order": "none"}, "notes_on_the_results": {"notes": ["The free electrons' plasma energy is 4.94 eV (5.5 along a, 4.4 along b and 4.9 along c). The plasmon is given for light polarised along a, where the crystal conducts best. That polarisation's ε₁ first rises through zero at 2.84 eV, but with an ε₂ of 7.2 that is too damped to count as a plasmon. The lowest zero that is sharp, or has little loss, is the plasmon at 13.93 eV.", "Up to 8 eV, the mean ε₂ of the transitions between bands has a local peak of 15 at 3.7 eV. For light polarised along a, the ε₂ of the transitions between bands is already over 1 at 0.3 eV, the lowest energy that is looked at, so no onset is given. A clear window, in which it stays under 1 just above the plasmon, is looked for only where the plasmon lies under 5 eV.", "Between 0.5 and 5 eV, a small sphere of it in water absorbs with its most prominent peak at 2.71 eV, where its cross-section for each volume is 34 μm² per μm³ and ε is −1.2 + 7.6i for the polarisation that absorbs most. By 5 eV that cross-section has risen further, to 81. The sphere's plasmon needs ε₁ near −3.5 and a small ε₂.", "From 2.76 eV to 2.98 eV, ε₁ is negative for one polarisation and positive for another, and that is the widest of several such stretches. But to count as hyperbolic it has to be larger in size than ε₂ in both, and no such range is 0.05 eV wide. Within that stretch it comes nearest at 2.85 eV, where ε is 0.05 + 7.2i along a, 0.77 + 7.5i along b and −0.81 + 8.2i along c."]}, "run_times": {"this_property": ["r²SCAN single point with independent-particle optics (11 atoms, 480 k-points, 240-point k-mesh for the optics, 152 bands, k·p interpolation between the k-points): 5.3 min on 4 vCPUs (Intel Xeon)."]}}